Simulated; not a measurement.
{"formula": "ZnZrO3", "space_group": "R-3c", "property": "vacancy", "of": {"defect": "Zn vacancy", "charge": 0}, "method": {"name": "r²SCAN supercell, relaxed in a fixed cell", "program": "dft", "known_error": "In 25 pure metals the vacancy's energy was 0.3 eV from the measured one on average and up to 1.1 eV off, and five vacancies other than O's in compounds with a gap were 0.2 to 1.1 eV too low; no alloy or metallic compound was checked, and of magnetic compounds only two oxides, whose O vacancies were 0.3 and 0.9 eV too high."}, "notes": ["Only the neutral defect was calculated, though in a crystal with a gap a charged one may cost less.", "The remaining notes are on the crystal's structure and ground state.", "The gap in r²SCAN is typically 20 to 30% too narrow, by our tests."], "structure": {"cell": {"a": 5.346, "c": 14.573}, "sites": [["Zn", "6a", 0, 0, 0.25], ["Zr", "6b", 0, 0, 0], ["O", "18e", 0.3575, 0, 0.25]], "relaxed_in": "r²SCAN", "starting_structure": "a guess, made by putting other elements into a known structure and scaling its cell"}, "values": {"formation_energy_with_its_atom_put_in_its_element_eV": null, "element_as": null, "change_of_net_moment_muB": null}, "ground_state": {"method": "r²SCAN", "program": "dft", "energy_above_hull_meV_per_atom": 98, "magnetic_order": "none"}, "notes_on_the_results": {"notes": ["Its energy isn't settled. Of the 41 atoms over 5.2 Å away, it moves 6 by more than the 0.5 Å that is allowed. The largest such move is Zn's 0.62 Å, so the supercell may be too small for it, or the crystal unstable. The crystal itself has a lower form, into which the defect lets it relax. With the atom put back, the supercell of 80 atoms relaxes to 12 meV per atom under the crystal, or 0.98 eV in all. There Zn has moved furthest, by 0.60 Å, and to within 0.1 Å the space group is P2_1/c. In a supercell of 80 atoms that repeats every 10.7 Å, the calculation gave 7.08 eV for the vacancy, against hcp Zn (space group P6_3/mmc). The vacancy is set against the supercell relaxed without it, which lies 0.98 eV under the undistorted crystal. A lone vacancy's energy in this crystal may be very different, so nothing here counts as a value. A learned potential (PET-OMat) finds the crystal itself ready to distort, as DFT does, so DFT started from the undistorted crystal. There was no general search for other minima, and one may be lower. A further starting structure for DFT had a new bond between two of the vacancy's anions. That gave the lowest form. Its lead over the other forms may include the crystal's own gain."]}, "run_times": {"this_property": ["The learned potential PET-OMat, relaxations of a supercell with a vacancy (79 atoms, 1 defect position): 67 s on 16 vCPUs (AMD EPYC).", "r²SCAN relaxation in a fixed cell, 4 runs (9 k-points): from 40 s (79 atoms, 9 steps) to 68 s (80 atoms, 9 steps) on 16 vCPUs (AMD EPYC), summing to 3.4 min.", "r²SCAN single point, 9 runs: from 24 s (79 atoms, 16 k-points) to 58 s (79 atoms, 9 k-points, spin-polarised) on 16 vCPUs (AMD EPYC), summing to 5.5 min.", "r²SCAN single point, 2 runs (10 atoms): 7 s (72 k-points) and 7 s (128 k-points) on 4 vCPUs (AMD EPYC).", "Together these used 2.7 vCPU-hours.", "Its runs, timed or not, include those on the perfect crystal, but not any shared ones behind its element's energy."]}}